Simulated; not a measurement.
{"formula": "Pd6Te", "space_group": "R-3m", "property": "electric field gradients and quadrupole couplings", "method": {"name": "r²SCAN", "program": "our DFT code", "known_error": "In our tests on 74 crystals, 83 quadrupole couplings of various elements lay typically 10% from the measured ones, and within 25% four times in five, though small ones can be far off."}, "notes": ["The gradients are for atoms at rest. Vzz is the tensor's principal value of largest size. A coupling is the size of eQVzz/h, for the isotope's tabulated quadrupole moment Q (Stone, IAEA, INDC(NDS)-0833, 2021). A site's number counts its element's sites in the structure's order.", "Spin–orbit coupling is left out, which can move the gradients at and beside Te. In our tests it moved some heavy elements' by next to nothing, and Bi's in Bi₂Se₃ by over half."], "caution": "Some of these results are doubtful; see the notes after them.", "values": {"sites": {"Pd1": {"Vzz_1e21_V_per_m2": 2.95, "asymmetry": 0.0, "Vzz_axis": "along c (along its bonds to Pd and Te)", "isotope": "105Pd", "quadrupole_coupling_size_MHz": 47.0, "highest_NQR_line_MHz": 14.1}, "Pd2": {"Vzz_1e21_V_per_m2": -4.05, "asymmetry": 0.0, "Vzz_axis": "along c (towards a neighbouring Pd)", "isotope": "105Pd", "quadrupole_coupling_size_MHz": 64.7, "highest_NQR_line_MHz": 19.4}, "Pd3": {"Vzz_1e21_V_per_m2": 2.24, "asymmetry": 0.0, "Vzz_axis": "along c (towards a neighbouring Pd)", "isotope": "105Pd", "quadrupole_coupling_size_MHz": 35.8, "highest_NQR_line_MHz": 10.7}, "Te": {"Vzz_1e21_V_per_m2": 0.54, "asymmetry": 0.0}}}, "structure": {"cell": {"a": 4.487, "c": 19.151}, "sites": [["Pd", "6c", 0, 0, 0.1403], ["Pd", "6c", 0, 0, 0.2876], ["Pd", "6c", 0, 0, 0.4327], ["Te", "3a", 0, 0, 0]], "relaxed_in": "r²SCAN", "starting_structure": "a calculated one from the Alexandria database"}, "ground_state": {"method": "r²SCAN", "program": "our DFT code", "energy_above_hull_meV_per_atom": 43, "magnetic_order": "none"}, "notes_on_the_results": {"notes": ["By Löwdin's projections, Pd1's d orbitals hold 9.35 electrons, and dxy + dx²−y² − (dxz + dyz)/2 − dz² is +0.05, with z along the axis of Vzz; Pd2's d orbitals hold 9.38 electrons, and dxy + dx²−y² − (dxz + dyz)/2 − dz² is −0.06, with z along the axis of Vzz; Pd3's d orbitals hold 9.39 electrons, and dxy + dx²−y² − (dxz + dyz)/2 − dz² is +0.03, with z along the axis of Vzz. These counts move charge from anions to cations, so they compare only between sites with like neighbours, and to about 0.03 electron. A positive imbalance makes Vzz more positive, but uneven p orbitals, which aren't counted, often outweigh it.", "The gradient at Pd1, Pd2 and Pd3 is what is left of large parts that cancel. In our repeats of gradients over 0.3 × 10²¹ V/m² that passed our other checks, our DFT code's and VASP's sizes differed by over a quarter at 3 of 36 sites of Pd and 12 of 55 of Pt.", "At Te, a coarser mesh of k-points may change the gradient by up to a quarter, or by 0.04 × 10²¹ V/m² where it is small."]}, "run_times": {"this_property": ["Our DFT code, r²SCAN single point with electric field gradients (7 atoms, 4,000 k-points): 10 s on 16 vCPUs (AMD EPYC).", "Our DFT code, r²SCAN single point with electric field gradients (7 atoms, 1,568 k-points): 19 s on 4 vCPUs (AMD EPYC).", "Our DFT code, r²SCAN single point (7 atoms, 864 k-points): 18 s on 4 vCPUs (AMD EPYC).", "Together these used 5.1 vCPU-minutes."]}}